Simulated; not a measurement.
{"material": "amorphous Ba₂La₂O₅ on GaN", "family": "amorphous insulators on GaN and silicon carbide", "design": {"channel": "GaN", "host": "Ba", "guest": "La", "share": 0.5, "nitrogen": 0}, "what": "one cell of amorphous Ba₂La₂O₅", "formula": "Ba20La20O50", "method": "Quenched from the melt with the learned potential PET-MAD, which also gave the vibrations, and relaxed with its cell in r²SCAN (our DFT code). The gap with vibrations is from one snapshot, so its difference from the gap at rest is noisy. A gap is at Γ. It passes over one filled level for every 20 anions, and up to as many empty ones that are spread over fewer than ten atoms. The optical permittivity is from r²SCAN in VASP.", "check_against_measurements": {"summary": "Barriers for holes were compared with 18 photoemission values from three groups, mostly of simple oxides on GaN. A change of insulator within one group's values was 0.63 eV off, against 1.03 eV for predicting no change, but among the metal oxides alone it was hardly better than predicting no change. Barriers for electrons failed the same check (1.6 eV off, no better than no change), and oxynitrides, the interface's own dipole and the other properties are unchecked.", "properties": {"barrier for holes": {"bar": "missed, with an error in a change of 0.63 eV, where 0.5 was allowed and predicting no change gives 1.03", "least_change_taken_as_resolved": "0.65 eV"}}, "failed": {"barrier for electrons": "an error in a change of 1.63 eV, against a bar of 0.50 and 1.60 for predicting no change"}}, "known_limit": "Against 12 measured cases on GaN and SiC, ten of this method's conduction edges were within about 0.8 eV, as often high as low. MgO's was about 3 eV too low, and that of an oxide of Al and Ti 1.5 eV too high. So a change in the barrier for electrons between insulators was no better than predicting none.", "caveats": ["By our own rule, a cell is partly crystallised if its cations' strongest Bragg peak is over half a perfect crystal's. Glassy ones have 0.15 to 0.4 of it, and some lie between.", "The hybrid's gaps of these glasses can miss those of real films by about 2 eV either way. Silica's is 9.9 eV against a measured 8.9 (Afanas'ev and Stesmans, 2000), and MgO's barriers on GaN are 2.3 eV for holes and 0.1 for electrons, against a measured 1.2 and 2.8 (Supardan and colleagues, 2019)."], "quench_ps": 13.8, "partly_crystallised": false, "density_g_cm3": 5.221, "optical_permittivity_zz": 3.658, "gap_ev": {"r2scan": 2.565, "hse06": 3.452, "dielectric_dependent_pbe0": 4.361, "dielectric_dependent_pbe0_with_vibrations": 4.3}, "cations": {"Ba": {"anions_around": 4.85, "median_bond_angstrom": 2.672}, "La": {"anions_around": 5.55, "median_bond_angstrom": 2.4}}, "largest_force_left_ev_angstrom": 0.036, "structure_from_learned_potential": {"lattice_angstrom": [[12.643, 0.0, 0.0], [0.0, 12.643, 0.0], [0.0, 0.0, 12.643]], "sites_fractional": [["La", 0.396, 0.8553, 0.7799], ["Ba", 0.7075, 0.4845, 0.4348], ["Ba", 0.2361, 0.2785, 0.4661], ["O", 0.1047, 0.3573, 0.601], ["O", 0.0047, 0.6481, 0.0229], ["O", 0.3573, 0.4431, 0.4682], ["O", 0.0651, 0.1809, 0.8365], ["O", 0.8774, 0.3729, 0.4697], ["Ba", 0.2205, 0.5564, 0.5816], ["O", 0.5482, 0.512, 0.6585], ["La", 0.8939, 0.5174, 0.0883], ["O", 0.9562, 0.36, 0.2394], ["O", 0.3898, 0.1217, 0.4125], ["O", 0.853, 0.1537, 0.0418], ["Ba", 0.2566, 0.0387, 0.2672], ["O", 0.262, 0.4108, 0.1042], ["O", 0.5138, 0.4661, 0.9484], ["O", 0.2376, 0.6674, 0.1427], ["O", 0.5427, 0.1936, 0.6634], ["Ba", 0.5901, 0.7751, 0.9935], ["O", 0.9169, 0.1061, 0.5347], ["O", 0.6084, 0.3112, 0.4562], ["Ba", 0.1935, 0.0909, 0.9795], ["La", 0.3023, 0.8104, 0.0625], ["Ba", 0.5024, 0.817, 0.2991], ["O", 0.3609, 0.9932, 0.9046], ["O", 0.9364, 0.6289, 0.2552], ["Ba", 0.7913, 0.9576, 0.4394], ["O", 0.4565, 0.8843, 0.1213], ["Ba", 0.7437, 0.215, 0.6156], ["O", 0.8616, 0.8677, 0.7407], ["La", 0.6158, 0.5086, 0.1004], ["O", 0.2236, 0.4998, 0.7808], ["Ba", 0.5756, 0.7081, 0.5885], ["O", 0.3714, 0.0012, 0.6565], ["O", 0.2798, 0.8503, 0.3534], ["Ba", 0.5135, 0.2291, 0.291], ["O", 0.336, 0.7335, 0.6407], ["O", 0.3258, 0.2768, 0.6628], ["La", 0.9934, 0.4983, 0.3628], ["O", 0.8487, 0.3483, 0.7663], ["Ba", 0.413, 0.5628, 0.8074], ["O", 0.86, 0.8382, 0.1306], ["O", 0.518, 0.1918, 0.9248], ["O", 0.735, 0.7115, 0.4367], ["Ba", 0.1722, 0.5488, 0.9816], ["La", 0.6974, 0.1811, 0.9426], ["O", 0.3885, 0.7341, 0.9167], ["O", 0.6307, 0.1406, 0.1296], ["O", 0.2953, 0.2515, 0.8949], ["La", 0.4063, 0.3252, 0.0274], ["La", 0.9549, 0.2054, 0.3923], ["O", 0.7688, 0.3717, 0.0067], ["Ba", 0.8824, 0.7716, 0.9414], ["La", 0.7759, 0.0038, 0.1474], ["La", 0.5041, 0.0554, 0.5387], ["O", 0.8369, 0.1042, 0.3003], ["La", 0.3044, 0.869, 0.5203], ["O", 0.664, 0.9753, 0.9616], ["La", 0.479, 0.364, 0.5788], ["O", 0.1186, 0.183, 0.3111], ["O", 0.8056, 0.5646, 0.6521], ["La", 0.1829, 0.3237, 0.7668], ["Ba", 0.7738, 0.2857, 0.1966], ["La", 0.9403, 0.4364, 0.6314], ["O", 0.7557, 0.6204, 0.9905], ["Ba", 0.8832, 0.7193, 0.5825], ["O", 0.0222, 0.582, 0.5303], ["Ba", 0.7069, 0.4893, 0.8185], ["Ba", 0.3313, 0.5201, 0.2618], ["La", 0.4062, 0.1534, 0.7805], ["O", 0.48, 0.871, 0.4954], ["Ba", 0.0604, 0.7726, 0.1895], ["O", 0.5929, 0.6765, 0.1771], ["O", 0.5731, 0.8107, 0.7662], ["O", 0.1738, 0.9306, 0.0997], ["O", 0.0295, 0.3952, 0.0159], ["O", 0.6887, 0.8984, 0.2742], ["La", 0.7624, 0.7173, 0.2516], ["O", 0.4951, 0.3974, 0.185], ["O", 0.7509, 0.5016, 0.2308], ["O", 0.3582, 0.157, 0.1245], ["La", 0.9285, 0.2758, 0.9193], ["La", 0.7057, 0.9498, 0.7653], ["Ba", 0.9749, 0.0474, 0.7119], ["O", 0.791, 0.1138, 0.7945], ["La", 0.1219, 0.3211, 0.177], ["O", 0.1558, 0.4327, 0.3197], ["O", 0.6789, 0.0106, 0.589], ["La", 0.4876, 0.0473, 0.0468]]}, "structure_after_r2scan": {"lattice_angstrom": [[13.071, -0.124, -0.279], [-0.124, 12.306, -0.257], [-0.279, -0.257, 12.517]], "sites_fractional": [["La", 0.3948, 0.8487, 0.7657], ["Ba", 0.7291, 0.4912, 0.4511], ["Ba", 0.2559, 0.2814, 0.4533], ["O", 0.0926, 0.3046, 0.5663], ["O", 0.0012, 0.6427, 0.0156], ["O", 0.3756, 0.4538, 0.4593], ["O", 0.0638, 0.1766, 0.8403], ["O", 0.8855, 0.3758, 0.4821], ["Ba", 0.2212, 0.5549, 0.578], ["O", 0.5551, 0.524, 0.6723], ["La", 0.8921, 0.5209, 0.0898], ["O", 0.9625, 0.3516, 0.2619], ["O", 0.3998, 0.1149, 0.4007], ["O", 0.8456, 0.1581, 0.0516], ["Ba", 0.2554, 0.0352, 0.2567], ["O", 0.2545, 0.3993, 0.1064], ["O", 0.51, 0.4671, 0.9516], ["O", 0.2406, 0.6665, 0.1279], ["O", 0.5402, 0.1984, 0.6568], ["Ba", 0.5856, 0.7611, 0.9828], ["O", 0.9101, 0.1025, 0.5512], ["O", 0.6206, 0.3173, 0.4598], ["Ba", 0.2063, 0.0911, 0.969], ["La", 0.2985, 0.8007, 0.0348], ["Ba", 0.5151, 0.8176, 0.2854], ["O", 0.361, 0.9877, 0.8929], ["O", 0.945, 0.6324, 0.2544], ["Ba", 0.7924, 0.9593, 0.4431], ["O", 0.4479, 0.8734, 0.1089], ["Ba", 0.7472, 0.2192, 0.6201], ["O", 0.85, 0.8655, 0.756], ["La", 0.6209, 0.5008, 0.1054], ["O", 0.1423, 0.4778, 0.7572], ["Ba", 0.5897, 0.7161, 0.5843], ["O", 0.3733, 0.0068, 0.6455], ["O", 0.2135, 0.8578, 0.3535], ["Ba", 0.5194, 0.2331, 0.2895], ["O", 0.2928, 0.7428, 0.6346], ["O", 0.3349, 0.3123, 0.6596], ["La", 0.9978, 0.5053, 0.3703], ["O", 0.8626, 0.3573, 0.7727], ["Ba", 0.4072, 0.5285, 0.8061], ["O", 0.8667, 0.8456, 0.148], ["O", 0.5129, 0.1892, 0.9229], ["O", 0.7546, 0.7234, 0.4435], ["Ba", 0.1532, 0.5301, 0.9744], ["La", 0.6896, 0.1995, 0.9594], ["O", 0.3875, 0.7171, 0.8924], ["O", 0.6296, 0.15, 0.1322], ["O", 0.2948, 0.2628, 0.8794], ["La", 0.3991, 0.3234, 0.033], ["La", 0.9748, 0.2107, 0.4217], ["O", 0.7561, 0.3762, 0.0114], ["Ba", 0.8839, 0.781, 0.9537], ["La", 0.7778, 0.0091, 0.1541], ["La", 0.5076, 0.0463, 0.533], ["O", 0.8407, 0.1107, 0.3138], ["La", 0.2947, 0.8705, 0.5073], ["O", 0.6598, 0.9662, 0.9679], ["La", 0.4914, 0.374, 0.5714], ["O", 0.1276, 0.1811, 0.3148], ["O", 0.8189, 0.563, 0.6508], ["La", 0.173, 0.3006, 0.741], ["Ba", 0.7844, 0.2876, 0.2218], ["La", 0.9616, 0.444, 0.6477], ["O", 0.7567, 0.627, 0.9949], ["Ba", 0.8951, 0.7273, 0.5954], ["O", 0.0305, 0.5868, 0.5431], ["Ba", 0.7193, 0.4982, 0.8164], ["Ba", 0.3307, 0.5269, 0.2582], ["La", 0.4087, 0.165, 0.7696], ["O", 0.4664, 0.8509, 0.4866], ["Ba", 0.0755, 0.7769, 0.1958], ["O", 0.603, 0.676, 0.1754], ["O", 0.5688, 0.818, 0.7599], ["O", 0.1776, 0.9256, 0.0786], ["O", 0.0158, 0.3905, 0.0322], ["O", 0.6857, 0.9024, 0.2722], ["La", 0.7728, 0.7191, 0.2524], ["O", 0.4919, 0.4033, 0.186], ["O", 0.7583, 0.5075, 0.24], ["O", 0.3663, 0.1518, 0.1163], ["La", 0.925, 0.2629, 0.9194], ["La", 0.7015, 0.9568, 0.7769], ["Ba", 0.9627, 0.0366, 0.7229], ["O", 0.7916, 0.1255, 0.8085], ["La", 0.1146, 0.3191, 0.1873], ["O", 0.1591, 0.4468, 0.3283], ["O", 0.6749, 0.0046, 0.5921], ["La", 0.4913, 0.0404, 0.0392]]}, "run_times": ["r²SCAN and HSE06 on the channel's crystal in our DFT code (4 atoms): 11 s on 16 vCPUs (Intel Xeon).", "melt, quench and vibrations of the glass with PET-MAD, 6 runs (90 atoms): 2,168 to 2,321 s each on 4 vCPUs (AMD EPYC).", "r²SCAN relaxation of the glass in our DFT code, 6 runs (90 atoms): 273 to 904 s each on 16 vCPUs (AMD EPYC, Intel Xeon).", "levels of the glass in our DFT code, once with HSE06 and twice with dielectric-dependent PBE0, 6 runs (90 atoms): 292 to 607 s each on 16 vCPUs (AMD EPYC, Intel Xeon).", "melt and quench of the insulator on the channel with PET-MAD, 10 runs (267 atoms): 807 to 1,455 s each on 16 vCPUs (AMD EPYC).", "r²SCAN relaxation of the stack in our DFT code, 10 runs (357 atoms): 957 to 1,558 s each on 16 vCPUs (Intel Xeon)."]}